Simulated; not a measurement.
{"formula": "Ba2V2O7", "space_group": "C2/m", "property": "surface energy and band edges", "of": {"face": "(1 1 0)", "termination": "O, with O at 0.16 Å and Ba at 0.52 Å beneath it as cut"}, "method": {"name": "r²SCAN on a slab, with HSE06 for the band edges that are marked so", "program": "dft", "known_error": "In our tests on ten faces, ionisation energies were on average 0.4 eV off in HSE06 and 0.8 in r²SCAN, and up to 1.1 and 1.7 too low (MgO), and seven faces' affinities 0.3 and 0.4 eV off on average, and up to 0.9 and 1.2; the surface energy is untested."}, "notes": ["The cut breaks 12.3 Ba–O (2.67 to 2.69 Å) bonds per nm², for the two new faces together.", "The slab is bare and stoichiometric. A learned potential (PET-OMat) chose its cut and starting positions, from which r²SCAN relaxed it, with its middle held. A reconstruction may have been missed.", "The remaining notes are on the crystal's structure and ground state.", "In our tests on thirteen oxides of pentavalent V, the gap in r²SCAN was from 13% narrower than the measured one to 30% wider, and more often wider."], "caution": "Some of these results are doubtful; see the notes after them.", "values": {"surface_energy_J_per_m2": 0.51, "ionisation_energy_eV": 6.02, "electron_affinity_eV": 2.31, "ionisation_energy_hse06_eV": 6.76, "electron_affinity_hse06_eV": 1.87, "gap_at_face_eV": 3.71, "tensile_surface_stress_averaged_over_directions_N_per_m": 0.9, "outer_atoms_move_out_from_slab_middle_A": {"O": -0.28}}, "structure": {"cell": {"a": 8.005, "b": 10.128, "c": 5.053, "beta": 99.84}, "sites": [["Ba", "4g", 0, 0.2951, 0], ["V", "4i", 0.2138, 0, 0.43], ["O", "2c", 0, 0, 0.5], ["O", "4i", 0.3537, 0, 0.7186], ["O", "8j", 0.2426, 0.1368, 0.2519]], "relaxed_in": "r²SCAN", "starting_structure": "a calculated one from the Alexandria database", "slab": {"atoms": 33, "thickness_A": 18.7, "surface_cell": {"a": 5.05, "b": 6.45, "gamma": 83.9}}}, "ground_state": {"method": "r²SCAN", "program": "dft", "energy_above_hull_meV_per_atom": 64, "magnetic_order": "none"}, "notes_on_the_results": {"notes": ["The surface stress isn't converged with thickness: a thinner slab gives 0.6 N/m.", "The remaining notes are on the crystal's structure and ground state.", "The crystal lies 64 meV per atom above another structure of this formula, one from the Materials Project in space group P-1."]}, "run_times": {"this_property": ["The learned potential PET-OMat, first guess at the structure, which DFT may not use (11 atoms): 13 s on 4 vCPUs (AMD EPYC).", "The learned potential PET-OMat, screening and relaxations of candidate slabs, 3 runs (at most 128 atoms): from 50 s (1 face) to 12 min (12 faces) on 16 vCPUs, summing to 14 min.", "r²SCAN relaxation in a fixed cell, 7 runs (cell with vacuum): from 15 s (33 atoms, 8 k-points, 7 steps) to 74 s (55 atoms, 9 k-points, 9 steps) on 16 vCPUs, summing to 4.2 min.", "r²SCAN single point, 7 runs (cell with vacuum): from 8 s (22 atoms, 16 k-points) to 43 s (33 atoms, 12 k-points) on 16 vCPUs, summing to 2.9 min.", "r²SCAN single point, 6 runs: from 8 s (11 atoms, 60 k-points) to 32 s (33 atoms, 6 k-points, cell with vacuum) on 4 vCPUs (Intel Xeon), summing to 1.9 min.", "r²SCAN single point with band energies, 3 runs (cell with vacuum): from 27 s (33 atoms, 16 k-points, bands at 29 k-points) to 52 s (55 atoms, 12 k-points, bands at 20 k-points) on 16 vCPUs, summing to 2.0 min.", "r²SCAN single point with band energies, 2 runs (11 atoms, bands at 1 k-point): 6 s (24 k-points) and 12 s (36 k-points) on 4 vCPUs (Intel Xeon).", "HSE06 single point with band energies (11 atoms, 24 k-points, bands at 5 k-points): 20 s on 16 vCPUs (AMD EPYC).", "HSE06 single point, 3 runs (cell with vacuum): from 21 s (22 atoms, 6 k-points) to 46 s (33 atoms, 4 k-points) on 16 vCPUs, summing to 90 s.", "Together these used 6.9 vCPU-hours.", "These runs were for 4 cuts of its faces together."]}}